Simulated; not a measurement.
{"formula": "La2TaIr4Ge3", "space_group": "P-4m2", "property": "orbital make-up of the electronic states", "method": {"name": "r²SCAN, with Löwdin's projections of the states", "program": "our DFT code", "known_error": "In our tests on 61 crystals, our DFT code and VASP agreed within 0.05 eV on a centre and 1 point on a share nine times in ten, but another choice of orbitals often changes a share by 10 to 60% of itself, and typically moves a centre by 0.1 eV, or by 0.3 for an early metal's d and 0.7 for a metal's p."}, "notes": ["Our DFT code projects the states on free atoms' orbitals, made orthogonal by Löwdin's method, and our own script averages over energy, so counts and shares are approximate.", "A shell's centre is the mean energy of the middle 80% of its filled states, over all its element's atoms, and its marks are the means around their 10% and 90% points. Its count includes its share of the bonds, so a formally empty shell has one too.", "Energies are from the Fermi level, and states are counted down to −12 eV, or −17 for La 5d, Ta 5d, Ge 4s and Ge 4p. A shell may have gaps between its marks, so its centre is a mean and needn't be a level. Weight in a distant band can pull a mark far out, and the centre too.", "Densities of states are of both spins, and are converged to about 5%, except beside narrow peaks and in dips. Those at the Fermi level are averaged over about 0.1 eV, so beside a steep edge they take in its tail.", "The rest of the states lies in shells that aren't named, such as most elements' outer s, or in no orbital, as between the atoms. Most metals' empty p shells aren't projected on, so their neighbours' counts and shares take in part of that weight.", "The d shell of La is wide enough to take in part of the neighbours' states, so its weight in the filled states and at the Fermi level can be too high.", "The f shell of La is empty in the free atom, so its count is mixed in from other states, and its weight in the filled states and at the Fermi level depends much on the projection.", "These states are calculated without spin–orbit coupling, which would split Ir 5d and Ta 5d."], "structure": {"cell": {"a": 4.241, "c": 10.606}, "sites": [["La", "2g", 0, 0.5, 0.2573], ["Ta", "1a", 0, 0, 0], ["Ir", "1c", 0.5, 0.5, 0.5], ["Ir", "1d", 0, 0, 0.5], ["Ir", "2g", 0, 0.5, 0.8634], ["Ge", "1b", 0.5, 0.5, 0], ["Ge", "2g", 0, 0.5, 0.6261]], "relaxed_in": "r²SCAN", "starting_structure": "a calculated one from the Alexandria database"}, "values": {"filled_shells": {"La 5d": {"electrons_per_atom": 2.2, "centre_eV": -2.78, "lower_mark_eV": -7.6, "upper_mark_eV": -0.3}, "La 4f": {"electrons_per_atom": 0.2, "centre_eV": -2.09, "lower_mark_eV": -4.9, "upper_mark_eV": -0.2}, "Ta 5d": {"electrons_per_atom": 3.8, "centre_eV": -3.0, "lower_mark_eV": -5.7, "upper_mark_eV": -0.4}, "Ir 5d": {"electrons_per_atom": 8.0, "centre_eV": -3.2, "lower_mark_eV": -5.1, "upper_mark_eV": -1.4}, "Ge 4s": {"electrons_per_atom": 1.4, "centre_eV": -9.6, "lower_mark_eV": -10.6, "upper_mark_eV": -4.4}, "Ge 4p": {"electrons_per_atom": 2.9, "centre_eV": -3.99, "lower_mark_eV": -6.3, "upper_mark_eV": -0.9}}, "states_at_the_fermi_level_per_eV_per_atom": 0.64, "mean_states_per_eV_per_atom_in_ranges_from_the_fermi_level": {"−1.5 to 0 eV": 0.56, "−0.3 to 0 eV": 0.5, "0 to 0.3 eV": 0.62, "0 to 1.5 eV": 0.47}, "shares_at_the_fermi_level_percent": {"La 5d": 26, "Ta 5d": 25, "Ir 5d": 23, "Ge 4p": 13, "La 4f": 4, "Ge 4s": 2, "the rest": 8}, "states_at_the_fermi_level_per_eV_per_atom_of_its_element": {"La 5d": 0.81, "La 4f": 0.11, "Ta 5d": 1.59, "Ir 5d": 0.37, "Ge 4s": 0.034, "Ge 4p": 0.28}}, "ground_state": {"method": "r²SCAN", "program": "our DFT code", "energy_above_hull_meV_per_atom": 21, "magnetic_order": "none"}, "notes_on_the_results": {"notes": ["Within 1.5 eV of the Fermi level the density of states, per eV and atom and averaged over about 0.1 eV, is highest (0.72) at +0.05 eV. Within 1.5 eV of the Fermi level it is lowest (0.26) at +1.40 eV."]}, "run_times": {"this_property": ["Our DFT code, r²SCAN single point with density of states (10 atoms, 324 k-points, 1,792-point k-mesh for the density of states): 41 s on 16 vCPUs (AMD EPYC)."]}}